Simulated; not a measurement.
{"formula": "BaLu2Si3O10", "space_group": "P2_1/m", "property": "relaxed structure and formation energy", "method": {"name": "r²SCAN", "program": "dft", "known_error": "On oxides and halides in our tests, it missed measured formation enthalpies by 0.07 eV per atom and volumes by 1% on average. Its competing phases and elements may have used one too. Put on one zero, their energies agreed within 0.13 meV per atom in nine of ten, but about one magnetic run in fifty ended in another state."}, "notes": ["A learned potential took the relaxation's first steps, and DFT finished it. No distortion of lower symmetry was looked for, except any that an order of spins or orbitals brings, so the crystal may be unstable against one.", "The hull is built from a list of measured and predicted phases of these elements, in the same method. Most of those were relaxed by a learned potential and then loosely by DFT, which in a few left the potential's cell as it was.", "A label such as Si1 counts that element's sites, in the structure's order.", "The formation energy is relative to bcc Ba, hcp Lu (ferromagnetic in r²SCAN, unlike the real metal; the moments lower that metal by about 25 meV per Lu atom), diamond Si and O₂ molecules.", "Our list of phases has no other structure of this formula, so none was compared.", "The gap in r²SCAN is typically 20 to 30% too narrow, by our tests."], "structure": {"cell": {"a": 5.363, "b": 12.13, "c": 6.787, "beta": 106.75}, "sites": [["Ba", "2e", 0.2403, 0.25, 0.4811], ["Lu", "4f", 0.1541, 0.6004, 0.1812], ["Si", "2e", 0.421, 0.25, 0.0127], ["Si", "4f", 0.3043, 0.5588, 0.7122], ["O", "2e", 0.1242, 0.25, 0.8644], ["O", "2e", 0.6366, 0.25, 0.8889], ["O", "4f", 0.1035, 0.5474, 0.8535], ["O", "4f", 0.1579, 0.6192, 0.4984], ["O", "4f", 0.4415, 0.0566, 0.6929], ["O", "4f", 0.4538, 0.1427, 0.1637]], "relaxed_in": "r²SCAN", "before_relaxation": {"source": "a calculated one from the Materials Project", "space_group": "P2_1/m", "cell": {"a": 5.399, "b": 12.206, "c": 6.813, "beta": 106.29}, "sites": [["Ba", "2e", 0.2383, 0.25, 0.4826], ["Lu", "4f", 0.1567, 0.6, 0.1801], ["Si", "2e", 0.4196, 0.25, 0.0142], ["Si", "4f", 0.3033, 0.5598, 0.7102], ["O", "2e", 0.1223, 0.25, 0.8705], ["O", "2e", 0.636, 0.25, 0.8885], ["O", "4f", 0.099, 0.5486, 0.8515], ["O", "4f", 0.16, 0.6203, 0.4954], ["O", "4f", 0.4447, 0.0554, 0.6951], ["O", "4f", 0.4541, 0.1433, 0.1677]]}}, "values": {"formation_energy_eV_per_atom": -3.428, "energy_above_hull_meV_per_atom": 0, "cohesive_energy_eV_per_atom": 6.75, "band_gap_eV": 5.49, "gap_is_direct": true, "least_direct_gap_eV": 5.49, "density_g_per_cm3": 5.75, "volume_Å3_per_atom": 13.21, "magnetic_order": "none", "dimensions_of_bonding": 3, "is_polar": false, "nearest_neighbours_Å": {"Si–O": 1.6, "Lu–O": 2.16, "Ba–O": 2.7}, "neighbours": {"Ba": "12 O (8 at 2.70 to 3.01 and 4 at 3.49 to 3.56 Å) and 1 Si at 3.46 Å [1 more O at 4.05 Å]", "Lu": "6 O at 2.16 to 2.31 Å", "Si1 and Si2": "4 O at 1.60 to 1.67 Å [SiO₄ tetrahedron, angles 105 to 116°]", "O1 and O2": "1 Si at 1.61 to 1.62 Å, 2 Lu at 2.26 to 2.31 Å and 1 Ba at 2.84 to 2.96 Å", "O3": "1 Si at 1.64 Å, 2 Lu at 2.23 and 2.26 Å and 1 Ba at 3.49 Å", "O4 and O5": "1 Si at 1.60 to 1.61 Å, 1 Lu at 2.16 Å and 1 Ba at 2.70 to 2.80 Å", "O6": "2 Si at 1.63 and 1.67 Å (137° apart) and 1 Ba at 3.01 Å"}, "shortest_distances_of_other_pairs_Å": {"Si–Si": 3.07, "Lu–Si": 3.36, "Lu–Lu": 3.52, "Ba–Lu": 3.85}, "lowest_mixture_of_other_formulas": [{"formula": "Ba2Lu2Si4O13", "space_group": "C2/c", "share_of_atoms": 0.656, "formation_energy_eV_per_atom": -3.384, "structure_is_by_analogy": true}, {"formula": "Lu2Si2O7", "space_group": "C2/m", "share_of_atoms": 0.344, "formation_energy_eV_per_atom": -3.485, "structure_is_from": "the Materials Project"}], "energy_above_that_mixture_meV_per_atom": -10}, "notes_on_the_results": {"notes": ["Through its 12 O, Ba shares faces with 2 Lu, edges with 2 Ba, 2 Lu and 6 Si, and corners with 4 Lu and 2 Si. Through its 6 O, Lu shares a face with 1 Ba, edges with 1 Ba and 2 Lu, and corners with 2 Ba and 6 Si. Through its 4 O, Si1 shares edges with 2 Ba, and corners with 4 Lu and 2 Si (Si–O–Si 137°). Through its 4 O, Si2 shares edges with 2 Ba, and corners with 1 Ba, 4 Lu and 1 Si (Si–O–Si 137°).", "The relaxed crystal is itself among the listed phases, one from the Materials Project, and the Materials Project or the COD lists a sample in its space group.", "No moments survive from a start with parallel spins.", "The band gap is direct, at Γ."]}, "run_times": {"relaxation_and_ground_state": ["The learned potential PET-MAD, first guess at the structure, which DFT may not use (32 atoms): 16 s on 4 vCPUs (Intel Xeon).", "r²SCAN single point, 2 runs (32 atoms): 19 s (24 k-points, spin-polarised) and 19 s (105 k-points) on 16 vCPUs (AMD EPYC).", "r²SCAN relaxation (32 atoms, 24 k-points, 5 steps): 17 s on 16 vCPUs (AMD EPYC).", "r²SCAN single point with band energies (32 atoms, 24 k-points, bands at 80 k-points): 30 s on 16 vCPUs (AMD EPYC).", "r²SCAN single point with band energies (32 atoms, 24 k-points, bands at 5 k-points): 24 s on 4 vCPUs (AMD EPYC).", "Together these used 25 vCPU-minutes."]}}